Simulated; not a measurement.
{"property": "adsorption energy", "adsorbate": "ZnMe2", "adsorbate_name": "dimethylzinc", "adsorbate_formula": "C2H6Zn", "surface": "Ru(0001), with a quarter layer of O in hcp hollows (2×2)", "series": ["Adsorption of ZnMe2 on the metals, nitrides and oxides that meet in selective deposition, changing the surface", "Adsorption of ZnMe2 on Ru(0001), changing how the surface is ended"], "definition": "The energy of the slab with one adsorbate, less those of the relaxed clean slab and the free adsorbate, so that a negative one means binding. It has no zero-point, thermal or spin–orbit term.", "method": "Plane-wave PAW DFT, with a dipole correction and Gaussian smearing of 0.2 eV, extrapolated to none. r²SCAN+rVV10 relaxed the slabs at a cutoff of 570 eV with a shifted 2×2 mesh, and their energies are single points with a shifted 3×3 mesh. rev-vdW-DF2 and vdW-DF2 each relaxed the lowest structure and its references again, with no search of its own (so a looser form may be lower in it) and with the slab scaled to its own lattice, at 510 eV (570 for vdW-DF2). The free adsorbate is in a box, at Γ with 0.01 eV of smearing, relaxed from a conformer that the learned potential OrbMol chose. The DFT code's cutoffs are the middle of a smooth edge, and its single points have its search for lower electronic states. The slab's runs have no spin.", "slab": "The slab was cut from the bulk crystal, with 4 atomic layers. The lowest 2 are held at the bulk's places. Its cell has 64 Ru and 4 O, and one adsorbate on one side, which is 0.99 per nm².", "search": "The learned potential PET-MAD with D3 and another learned potential proposed poses from 240 starts and 48 further moves. DFT took a few steps in 16 trials, and went on to relax 9. The search was for the whole molecule, and didn't look for its reactions, whose products may lie much lower. Starts were put in contact, so a barrier may lie between the gas and a structure here.", "known_errors": "This sort of face wasn't checked against measurements. On others r²SCAN+rVV10 mostly bound small adsorbates too strongly, with mean errors of 23% for atoms, radicals and CO on bare metals, 31% for other molecules there and 41% on bare conducting compounds. Against the RPA on its own structures, on Cu, Ru, Mo and TiN, r²SCAN+rVV10 bound molecules more strongly by 0.42 eV on average (44%, in 38 cases), and atoms and radicals by 0.45 eV (12%, in 17). rev-vdW-DF2 did so by 21% and 13%. In 70 random cases, two searches that were at least as thorough as this one differed by over 0.05 eV in five (by up to 1.2 eV, or about 50%), and in a sixth only one of them found a minimum with the molecule whole. So a lower structure is missed in a few per cent or more. In 25 cases, 1.3 to 2 times the area moved the energy by 0.02 eV on average (1%), and 0.19 at most. On ten metallic faces two more held layers moved CO's and O's energies by 0.06 eV on average (2%), and by 0.13 at most.", "adsorption_energy_eV": {"r²SCAN+rVV10": -1.0, "rev-vdW-DF2": null, "vdW-DF2": -0.5}, "why_null": {"rev-vdW-DF2": "It didn't keep this form in that functional. It is split into CH3Zn (bonded to the surface's Ru) and CH3 (bonded to the surface's Ru). Within the adsorbate 1 Zn–C bond opened."}, "agreement": "The 2 functionals agree on the sign. They span 0.50 eV, or 50% of r²SCAN+rVV10's value.", "lower_product_from_another_start": {"about": "So in r²SCAN+rVV10 the whole adsorbate is at best metastable. The barrier to this wasn't calculated and may be high, and other products may lie lower.", "binding": "It is split into CH3Zn (bonded to the surface's Ru) and CH3 (bonded to the surface's Ru). Within the adsorbate 1 Zn–C bond opened.", "energy_from_the_same_zero_eV": {"r²SCAN+rVV10": -1.84, "rev-vdW-DF2": -1.63, "vdW-DF2": -1.07}}, "log10_of_the_desorption_rate_per_s": {"about": "Only an estimate, which takes the binding energy for the barrier. Its prefactor of 1e16 per second is assumed, and could be off by two or three powers of ten. Each 0.1 eV of error in the energy is about another, and r²SCAN+rVV10 mostly binds too strongly, so the true rate is probably higher, and may lie outside the range. A reaction may come first.", "150 °C": {"r²SCAN+rVV10": 4, "range_over_the_functionals": [4, 10]}, "300 °C": {"r²SCAN+rVV10": 7, "range_over_the_functionals": [7, 12]}}, "in_r²SCAN+rVV10": {"geometry": {"about": "A bond here is a distance within 0.4 Å of the sum of two covalent radii, or 0.3 Å with H.", "binding": "Its Zn is bonded to 1 Ru of the surface.", "bonds_to_the_surface": {"adsorbate Zn (which had bonds to 2 C) to surface Ru (which had 1 O among its neighbours)": {"ang": [2.83], "bond_index_ICOBI": [0.04]}}, "height_of_its_lowest_Zn_over_the_outermost_O_ang": 1.65, "its_most_changed_bonds_free_and_adsorbed_ang": {"Zn–C": [[1.914, 1.951], [1.914, 1.949]], "C–H": [[1.092, 1.124], [1.092, 1.119], [1.092, 1.095], [1.092, 1.095]]}, "angles_free_and_adsorbed_deg": {"at its bonded Zn": [[180.0], [173.0]]}, "largest_move_in_the_slab_but_for_H_ang": {"Ru": 0.05}, "shortest_distance_to_its_periodic_images_ang": 6.05}, "parts_of_the_energy_eV": {"straining_the_slab": 0.05, "straining_the_adsorbate": 0.1, "between_its_periodic_images_without_the_slab": 0.0, "joining_the_two_in_those_shapes": -1.15}, "rVV10's_term_within_the_whole_eV": -0.47, "bader_charges_e": {"net_on_the_adsorbate's_atoms": 0.06, "at_its_closest_bonds_before_and_after": {"adsorbate Zn (which had bonds to 2 C)": [0.8, 0.84], "surface Ru (which had 1 O among its neighbours)": [0.24, 0.18]}}, "dipole_of_the_free_adsorbate_debye": 0.0, "work_function_clean_and_covered_eV": [5.29, 4.85], "d_band_centre_of_the_clean_site_from_the_fermi_level_eV": {"Ru": -1.81}, "structure": {"about": "In Å, from the slab's nearest atom, with z along the outward normal.", "cell_ang": [[10.788, 0.0, 0.0], [-5.394, 9.343, 0.0], [0.0, 0.0, 28.0]], "adsorbate": ["Zn 2.62 0.20 2.84", "C 0.67 0.23 2.91", "H 0.26 1.24 2.85", "H 0.24 -0.26 3.79", "H 0.27 -0.39 2.07", "C 4.57 0.28 2.99", "H 4.96 1.29 2.94", "H 4.97 -0.21 3.88", "H 5.01 -0.31 2.15"], "nearest_atoms_of_the_slab": ["Ru 0.00 0.00 0.00", "Ru 5.37 0.00 0.00", "O 2.69 -1.58 1.21", "O 0.00 3.11 1.19", "O 5.39 3.11 1.19", "Ru 2.69 0.08 0.01", "Ru 1.26 -2.39 0.05", "Ru 4.12 -2.40 0.06", "Ru 1.43 2.29 0.05", "Ru 3.95 2.30 0.05", "Ru -1.28 -2.39 0.06", "O -2.70 -1.57 1.19", "Ru 6.66 -2.39 0.06", "Ru -1.44 2.30 0.06", "Ru 6.82 2.29 0.06", "Ru -2.71 0.08 0.07"]}}, "as_the_other_functionals_relaxed_it": {"vdW-DF2": {"lattice_longer_by_percent": 3.6, "binding": "Its H is near enough to the surface's Ru for a long or partial bond.", "distance_from_its_H_to_Ru_ang": 2.31}}, "orbital_levels_from_the_vacuum_eV": {"about": "An empty level within 1.2 eV of the vacuum is left out.", "r²SCAN+rVV10": {"free_adsorbate": {"highest_filled": -6.28}}}, "runs_below": "They are those on the slab with its adsorbate, and any that ran out of memory. The references' had like inputs, and are left out with their warnings. The first steps were stopped after six on purpose, which the DFT code can call a failure.", "run_times": ["relaxations with a learned potential, and not DFT (77 atoms): 28 s on one shared H100.", "search for poses with the learned potential PET-MAD-S 1.6.0 and D3 (77 atoms): 1,241 s on 16 vCPUs (AMD EPYC).", "r²SCAN+rVV10 first steps from several poses in the DFT code, 5 runs (77 atoms): 422 to 2,778 s each on 8 vCPUs (AMD EPYC, Intel Xeon).", "r²SCAN+rVV10 relaxation, 9 runs (77 atoms): 81 to 1,493 s each on 8 vCPUs (AMD EPYC, Intel Xeon).", "r²SCAN+rVV10 single point, 2 runs (77 atoms): 387 to 1,560 s each on 8 vCPUs (AMD EPYC, Intel Xeon).", "rev-vdW-DF2 relaxation, 2 runs (77 atoms): 215 to 980 s each on 8 vCPUs (AMD EPYC, Intel Xeon).", "rev-vdW-DF2 single point, 2 runs (77 atoms): 117 to 353 s each on 8 vCPUs (AMD EPYC, Intel Xeon).", "vdW-DF2 relaxation, 2 runs (77 atoms): 829 to 1,473 s each on 8 vCPUs (Intel Xeon).", "vdW-DF2 single point, 2 runs (77 atoms): 184 to 203 s each on 8 vCPUs (Intel Xeon)."]}